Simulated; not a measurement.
{"formula": "Ga4Sb3As", "space_group": "P-43m", "property": "point defect", "of": {"defect": "Mn on Ga's site"}, "method": {"name": "HSE06 supercell at one k-point, with the atoms held where r²SCAN+rVV10 left them after a search in PBEsol, and corrected for its size", "program": "VASP 6.6.1, with our DFT code for the band gap and the permittivities, and pydefect 0.10.1 for the correction", "known_error": "Twelve levels of V to Ni in five semiconductors, none an oxide or halide, lay 0.2 eV too near the valence band on average and up to 0.75."}, "notes": ["Charges from +4 to −2 were calculated, in a supercell of 48 atoms whose images lie 10.4 Å apart. There, at one mean-value k-point, away from Γ, VASP relaxed 36 defect structures with PBEsol, and then, with r²SCAN+rVV10, the best at each charge that the defect held. A relaxation stops, often at its first step in the second functional, once it is predicted to gain under 4 meV more in the first or 8 meV in the second, and that gain is counted. One that runs out of steps may have up to 50 meV left. The size correction (after Kumagai and Oba) uses a static permittivity of 14.5, from our DFT code's perturbation theory with r²SCAN. That functional gives this crystal a direct gap of only 0.37 eV, so the permittivity is a rough one, from a coarse k-mesh that avoids the points of high symmetry.", "Where Mn has a partly filled d or f shell, its levels are less sure, since its structures and spins are r²SCAN's, and a hybrid too can misplace such a shell.", "Only the nearest neighbours are listed, so longer bonds may be left out.", "The remaining notes are on the crystal's structure and ground state.", "With spin–orbit coupling a gap in r²SCAN+rVV10 is usually too narrow, so it needn't be nearer the real one than the gap without."], "caution": "Some of these results are doubtful; see the notes after them.", "values": {"host_band_gap_eV": 0.47, "stable_charges": [0, -1], "further_charges_may_be_stable": true, "transition_levels": [{"charges": "0/-1", "above_valence_band_eV": null, "below_conduction_band_eV": null}]}, "structure": {"cell": {"a": 5.993}, "sites": [["Ga", "4e", 0.241, 0.241, 0.241], ["Sb", "3c", 0, 0.5, 0.5], ["As", "1a", 0, 0, 0]], "relaxed_in": "r²SCAN+rVV10", "starting_structure": "an ordered model of a disordered alloy, made by putting other elements into a structure from the Materials Project or the Crystallography Open Database and relaxing it with the learned potential PET-OMat"}, "ground_state": {"method": "r²SCAN+rVV10", "program": "our DFT code", "energy_above_hull_meV_per_atom": 24, "magnetic_order": "none"}, "notes_on_the_results": {"notes": ["VASP then ran HSE06 on two of the defect's structures and on the perfect cell, with the atoms held. Those are the states that were stable in r²SCAN or might become so, and the hybrid hasn't tested any other charge. The valence-band top is the perfect cell's highest level, moved by r²SCAN's step from its k-point to the true top, and the gap of 0.5 eV is HSE06's by our DFT code. Spin–orbit coupling is left out, and may narrow that gap by up to a few tenths of an eV.", "As the Fermi level rises through the gap, the defect's charge goes from 0 to −1. (0/−1) isn't settled: at a charge of 0, a further hole may well be held like the one before it, but this method can't show by how much. It isn't known whether the defect can turn positive.", "Counting from the valence-band top, the study from r²SCAN+rVV10's energies, in the same gap, has (0/−1) not settled.", "At a charge of −1, with five unpaired electrons and 94% of the atoms' spin on one Mn, it has 1 As at 2.49 Å and 3 Sb at 2.67 Å, where Ga had 1 As at 2.50 Å and 3 Sb at 2.63 Å.", "These further numbers aren't settled. By HSE06's own states, at 0 and −1, (0/−1) lies 0.15 eV inside the valence band.", "The remaining notes are on the crystal's structure and ground state.", "In r²SCAN+rVV10, a gap as narrow as this crystal's is often half the real one, or less."]}, "run_times": {"this_property": ["Our DFT code, r²SCAN single point, 2 runs (8 atoms): 6 s (54 k-points) and 9 s (256 k-points) on 4 vCPUs (AMD EPYC).", "Our DFT code, r²SCAN single point with band energies, 4 runs (8 atoms): from 7 s (108 k-points, bands at 3 k-points) to 15 s (108 k-points, bands at 51 k-points) on 4 vCPUs (AMD EPYC), summing to 39 s.", "Our DFT code, HSE06 single point with band energies, 2 runs (8 atoms, 5×5×5 k-mesh): 58 s (bands at 3 k-points) and 59 s (bands at 1 k-point) on 16 vCPUs (AMD EPYC).", "Our DFT code, r²SCAN DFPT permittivity and Born charges with their ground state (8 atoms, 54 k-points): 1.9 min on 4 vCPUs (AMD EPYC).", "Our DFT code, r²SCAN DFPT Γ-point phonons with their ground state (8 atoms, 54 k-points): 10 min on 4 vCPUs (AMD EPYC).", "pydefect, finite-size charge corrections, 35 runs: 2 to 3 s each on 4 vCPUs, summing to 82 s.", "Its runs, timed or not, include those on the perfect crystal, and the semilocal search for the defect's structures."]}}